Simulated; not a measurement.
{"material": "amorphous Sc₀.₈Ta₀.₂O₁.₇ on InSb", "family": "amorphous insulators on silicon, germanium and other cubic channels", "design": {"channel": "InSb", "host": "Sc", "guest": "Ta", "share": 0.2, "nitrogen": 0}, "what": "one periodic stack of amorphous Sc₀.₈Ta₀.₂O₁.₇ and InSb(001), with two interfaces", "formula": "In48Sc53Ta13O124Sb40", "method": "A stack is periodic, with two abrupt interfaces on InSb(001), and has no native oxide, interlayer, hydrogen or fixed charge. Both of the channel's faces end in In. The insulator has just enough extra anions to take the electrons of the faces' cut bonds. The insulator was melted and quenched between the faces by the learned potential PET-MAD, with every mass set to 25 u, under restraints that keep the channel whole, its back bonds free of anions, the anions apart and the film unpolarised. Then r²SCAN relaxed it for up to about eight steps at one k-point, with the channel's inner planes held, and lined up the two sides by the potentials at their atoms. The insulator's edges are medians over 6 cells of the glass alone, which PET-MAD quenched and r²SCAN relaxed. They are from PBE0 with 1/ε∞ of exact exchange, in one snapshot of PET-MAD's zero-point and 300 K vibrations. The channel's edges are HSE06's at r²SCAN's lattice, with the valence edge raised as spin–orbit coupling raises r²SCAN's. The code is our DFT code, but for the channel's lattice and spin–orbit shift and the glass's ε∞, which are VASP's.", "check_against_measurements": {"summary": "This method failed its check, against internal photoemission from one group on 12 channels and photoemission from seven groups on silicon. Between channels, a change in the insulator's conduction edge over the channel's valence edge was 0.68 eV off (root mean square), where 0.5 was allowed and predicting no change gives 0.70. A change of insulator was 0.69 eV off for electrons, against 0.64, and 0.87 for holes, against 0.92. Without silica, both were about twice as far off as predicting no change. Against internal photoemission, the conduction edges of insulators other than silica lay 0.5 eV too low on silicon, on average, and 0.5 eV too high on germanium. Barriers for holes were 0.7 eV too high on average, and Al₂O₃'s and HfO₂'s on silicon 0.9 to 2.3 eV too high. Nine of the alloy channels weren't compared, SiGe among them. The channel's gap, which the barrier for electrons subtracts, is unchecked, as are the density, the permittivity and the bonds.", "properties": {}}, "caveats": ["The potential feels no long-range field, and it sets where the ions near the interface end up, and so the interface's dipole. Melting eight pairs again in r²SCAN moved their mean barriers by up to 0.7 eV, and the standard errors leave that out.", "A stack has a gap if r²SCAN gives it over 0.3 eV at its one k-point. The others are averaged in, and the mean is unsound if they are the majority.", "By our own rule, a cell is partly crystallised if its cations' strongest Bragg peak is over half a perfect crystal's. Glassy ones have 0.15 to 0.4 of it, and some lie between.", "The hybrid's gaps of these glasses can miss those of real films by about 2 eV either way. Silica's is 9.9 eV against a measured 8.9 (Afanas'ev and Stesmans, 2000)."], "caution": "Some of these results are doubtful; see the notes after them.", "this_stack": {"electron_barrier_ev": 3.051, "hole_barrier_ev": 2.706, "r2scan_gap_at_one_k_point_ev": 0.929}, "mean_of_all_stacks": {"electron_barrier_ev": 3.161, "hole_barrier_ev": 2.598, "percent_with_a_gap": 100.0}, "partly_crystallised": false, "strongest_bragg_peak_of_the_cations": 0.184, "mean_atom_of_the_channel_faces": {"bonds_to_insulator_anions": 2.312, "bonds_to_insulator_cations": 0.188, "bonds_along_the_face": 0.0, "share_with_under_four_bonds": 0.0}, "largest_force_left_ev_angstrom": 0.491, "quench_ps": 13.8, "structure_from_learned_potential": {"lattice_angstrom": [[13.113, 0.0, 0.0], [0.0, 13.113, 0.0], [0.0, 0.0, 33.431]], "sites_fractional": [["In", 0.8873, 0.0146, 0.521], ["In", 0.2338, 0.2281, 0.4811], ["In", 0.9703, 0.4696, 0.4891], ["In", 0.2552, 0.7883, 0.4867], ["In", 0.5066, 0.959, 0.5058], ["In", 0.7625, 0.2813, 0.4812], ["In", 0.5007, 0.5159, 0.4851], ["In", 0.7115, 0.716, 0.4818], ["Sb", 0.1146, 0.3689, 0.4381], ["Sb", 0.381, 0.0977, 0.4479], ["Sb", 0.1049, 0.8992, 0.4467], ["Sb", 0.3532, 0.6253, 0.442], ["Sb", 0.6165, 0.3827, 0.4369], ["Sb", 0.867, 0.1156, 0.4456], ["Sb", 0.6154, 0.872, 0.4399], ["Sb", 0.8757, 0.62, 0.4402], ["In", 0.996, 0.241, 0.3916], ["In", 0.2446, 0.9928, 0.3942], ["In", 0.0096, 0.757, 0.3946], ["In", 0.2427, 0.4936, 0.391], ["In", 0.4882, 0.2376, 0.3949], ["In", 0.7464, 0.9952, 0.3923], ["In", 0.4901, 0.742, 0.3925], ["In", 0.7509, 0.5017, 0.3902], ["Sb", 0.125, 0.125, 0.3432], ["Sb", 0.375, 0.375, 0.3432], ["Sb", 0.125, 0.625, 0.3432], ["Sb", 0.375, 0.875, 0.3432], ["Sb", 0.625, 0.125, 0.3432], ["Sb", 0.875, 0.375, 0.3432], ["Sb", 0.625, 0.625, 0.3432], ["Sb", 0.875, 0.875, 0.3432], ["In", 0.0, 0.0, 0.2942], ["In", 0.25, 0.25, 0.2942], ["In", 0.0, 0.5, 0.2942], ["In", 0.25, 0.75, 0.2942], ["In", 0.5, 0.0, 0.2942], ["In", 0.75, 0.25, 0.2942], ["In", 0.5, 0.5, 0.2942], ["In", 0.75, 0.75, 0.2942], ["Sb", 0.125, 0.375, 0.2451], ["Sb", 0.375, 0.125, 0.2451], ["Sb", 0.125, 0.875, 0.2451], ["Sb", 0.375, 0.625, 0.2451], ["Sb", 0.625, 0.375, 0.2451], ["Sb", 0.875, 0.125, 0.2451], ["Sb", 0.625, 0.875, 0.2451], ["Sb", 0.875, 0.625, 0.2451], ["In", 0.0, 0.25, 0.1961], ["In", 0.25, 0.0, 0.1961], ["In", 0.0, 0.75, 0.1961], ["In", 0.25, 0.5, 0.1961], ["In", 0.5, 0.25, 0.1961], ["In", 0.75, 0.0, 0.1961], ["In", 0.5, 0.75, 0.1961], ["In", 0.75, 0.5, 0.1961], ["Sb", 0.125, 0.125, 0.1471], ["Sb", 0.375, 0.375, 0.1471], ["Sb", 0.125, 0.625, 0.1471], ["Sb", 0.375, 0.875, 0.1471], ["Sb", 0.625, 0.125, 0.1471], ["Sb", 0.875, 0.375, 0.1471], ["Sb", 0.625, 0.625, 0.1471], ["Sb", 0.875, 0.875, 0.1471], ["In", 0.9872, 0.0093, 0.0954], ["In", 0.2435, 0.259, 0.1012], ["In", 0.9995, 0.5011, 0.099], ["In", 0.2472, 0.7517, 0.0978], ["In", 0.5077, 0.9958, 0.0988], ["In", 0.7505, 0.2554, 0.0946], ["In", 0.4997, 0.4995, 0.0972], ["In", 0.745, 0.7605, 0.0966], ["Sb", 0.1355, 0.3891, 0.05], ["Sb", 0.3757, 0.1341, 0.0588], ["Sb", 0.1045, 0.8671, 0.0497], ["Sb", 0.377, 0.6311, 0.0492], ["Sb", 0.6154, 0.3731, 0.0456], ["Sb", 0.888, 0.1489, 0.0372], ["Sb", 0.6353, 0.8971, 0.0431], ["Sb", 0.8728, 0.6271, 0.0527], ["In", 0.0506, 0.2655, 0.9908], ["In", 0.2695, 0.9775, 0.0233], ["In", 0.9975, 0.7315, 0.9968], ["In", 0.2158, 0.5518, 0.0016], ["In", 0.459, 0.2588, 0.9996], ["In", 0.7132, 0.0722, 0.9935], ["In", 0.5191, 0.744, 0.0035], ["In", 0.7328, 0.5183, 0.0037], ["O", 0.3044, 0.3793, 0.8916], ["O", 0.6168, 0.0945, 0.6182], ["O", 0.247, 0.4508, 0.7683], ["O", 0.4123, 0.5461, 0.7306], ["O", 0.9222, 0.3473, 0.8191], ["Sc", 0.9681, 0.9879, 0.6215], ["O", 0.197, 0.9594, 0.8245], ["O", 0.4885, 0.5093, 0.9048], ["O", 0.1501, 0.0357, 0.9049], ["O", 0.9318, 0.9599, 0.6835], ["Sc", 0.115, 0.6885, 0.7512], ["O", 0.7345, 0.348, 0.7522], ["O", 0.3826, 0.8535, 0.8144], ["Sc", 0.6264, 0.0858, 0.7391], ["Sc", 0.6745, 0.5836, 0.5668], ["Sc", 0.6216, 0.1899, 0.5649], ["Sc", 0.6967, 0.9382, 0.8943], ["O", 0.3249, 0.3721, 0.5924], ["Sc", 0.9952, 0.4926, 0.8346], ["Sc", 0.931, 0.8402, 0.7256], ["O", 0.369, 0.8603, 0.0016], ["O", 0.1356, 0.3351, 0.6122], ["Sc", 0.2171, 0.5561, 0.8176], ["Sc", 0.1805, 0.6731, 0.9095], ["O", 0.6552, 0.6583, 0.9932], ["Ta", 0.6686, 0.7686, 0.7408], ["Ta", 0.267, 0.2837, 0.6416], ["O", 0.2784, 0.5631, 0.9422], ["Ta", 0.5322, 0.1021, 0.9308], ["Sc", 0.4225, 0.443, 0.6818], ["Sc", 0.9613, 0.7342, 0.8874], ["O", 0.0813, 0.8669, 0.6248], ["Sc", 0.493, 0.168, 0.6491], ["O", 0.2216, 0.5303, 0.5782], ["O", 0.5313, 0.1054, 0.874], ["O", 0.2564, 0.8065, 0.9279], ["Sc", 0.8351, 0.6688, 0.7924], ["O", 0.0069, 0.3894, 0.7269], ["Sc", 0.2269, 0.3159, 0.8458], ["O", 0.2634, 0.0559, 0.7561], ["O", 0.9656, 0.6943, 0.5804], ["O", 0.1538, 0.8399, 0.7449], ["O", 0.4371, 0.01, 0.6489], ["O", 0.6905, 0.8532, 0.6228], ["Ta", 0.4337, 0.326, 0.5514], ["O", 0.603, 0.9025, 0.7168], ["Sc", 0.9721, 0.5082, 0.9348], ["Sc", 0.8666, 0.3227, 0.7184], ["O", 0.9457, 0.2376, 0.5784], ["O", 0.0049, 0.011, 0.5599], ["O", 0.8117, 0.0313, 0.621], ["O", 0.3261, 0.3301, 0.5148], ["Sc", 0.1182, 0.1203, 0.5718], ["Sc", 0.8288, 0.513, 0.6379], ["O", 0.8342, 0.466, 0.6941], ["O", 0.0568, 0.1079, 0.7333], ["O", 0.2389, 0.2415, 0.7452], ["Sc", 0.3906, 0.1731, 0.7545], ["Sc", 0.3767, 0.6986, 0.7324], ["Sc", 0.2856, 0.0328, 0.632], ["Ta", 0.3724, 0.4589, 0.9272], ["O", 0.3999, 0.3885, 0.9744], ["Ta", 0.3901, 0.4263, 0.7764], ["O", 0.2794, 0.6849, 0.7765], ["Sc", 0.4874, 0.7413, 0.5469], ["O", 0.1742, 0.2022, 0.9589], ["O", 0.3702, 0.5681, 0.6449], ["Sc", 0.571, 0.7456, 0.8948], ["O", 0.2516, 0.4204, 0.677], ["O", 0.8863, 0.0954, 0.8278], ["O", 0.564, 0.8656, 0.5558], ["O", 0.8829, 0.2142, 0.675], ["Sc", 0.907, 0.0877, 0.7184], ["O", 0.0457, 0.6055, 0.8932], ["Sc", 0.4975, 0.2209, 0.8321], ["O", 0.8203, 0.5483, 0.9501], ["O", 0.4768, 0.0562, 0.7243], ["O", 0.6841, 0.6493, 0.9047], ["Sc", 0.3871, 0.7005, 0.8267], ["O", 0.0835, 0.6051, 0.8002], ["O", 0.6065, 0.0578, 0.5364], ["O", 0.9104, 0.3918, 0.6193], ["Sc", 0.1602, 0.3753, 0.7248], ["O", 0.58, 0.6388, 0.5118], ["Ta", 0.3725, 0.8794, 0.9454], ["O", 0.6384, 0.6722, 0.6947], ["O", 0.6866, 0.8318, 0.9326], ["Sc", 0.0044, 0.2624, 0.6343], ["O", 0.3614, 0.8686, 0.7231], ["Sc", 0.9512, 0.5381, 0.7216], ["O", 0.7864, 0.8086, 0.706], ["Sc", 0.7395, 0.1539, 0.6502], ["O", 0.4769, 0.2234, 0.5898], ["O", 0.1128, 0.5642, 0.7121], ["Sc", 0.3668, 0.7327, 0.6362], ["Sc", 0.5783, 0.5642, 0.736], ["O", 0.1385, 0.4381, 0.8422], ["Sc", 0.5913, 0.3271, 0.7329], ["O", 0.767, 0.6803, 0.537], ["O", 0.4039, 0.1709, 0.9412], ["O", 0.758, 0.2212, 0.5375], ["O", 0.9046, 0.9595, 0.7633], ["O", 0.3609, 0.6974, 0.5781], ["O", 0.6925, 0.0331, 0.7903], ["O", 0.6086, 0.2059, 0.6902], ["Sc", 0.6687, 0.9656, 0.581], ["O", 0.8865, 0.2032, 0.7562], ["O", 0.5698, 0.888, 0.8676], ["O", 0.2844, 0.8616, 0.6321], ["O", 0.5224, 0.7211, 0.7535], ["O", 0.2555, 0.1735, 0.6048], ["Sc", 0.5437, 0.4928, 0.8466], ["O", 0.812, 0.9099, 0.8564], ["O", 0.8634, 0.6584, 0.851], ["O", 0.5434, 0.4513, 0.7791], ["Sc", 0.4494, 0.9684, 0.8458], ["O", 0.4719, 0.4699, 0.5481], ["O", 0.1456, 0.2347, 0.5325], ["Sc", 0.7893, 0.4085, 0.802], ["Ta", 0.1842, 0.1282, 0.7131], ["O", 0.5487, 0.2852, 0.5231], ["Ta", 0.8176, 0.9839, 0.808], ["Ta", 0.8323, 0.3264, 0.5739], ["Sc", 0.2319, 0.1035, 0.819], ["Sc", 0.1782, 0.3826, 0.5592], ["O", 0.7304, 0.2648, 0.608], ["O", 0.5717, 0.4504, 0.6955], ["O", 0.1952, 0.0027, 0.6801], ["Sc", 0.7811, 0.5481, 0.8838], ["O", 0.0127, 0.3826, 0.9561], ["O", 0.1421, 0.2518, 0.6794], ["O", 0.0692, 0.4894, 0.5357], ["O", 0.3163, 0.1589, 0.6756], ["Sc", 0.8183, 0.7708, 0.5801], ["O", 0.5405, 0.3438, 0.8546], ["O", 0.3518, 0.9572, 0.8917], ["O", 0.0966, 0.6255, 0.9711], ["Ta", 0.9979, 0.7287, 0.6364], ["O", 0.2664, 0.6586, 0.8607], ["O", 0.9078, 0.4661, 0.883], ["Sc", 0.2673, 0.9017, 0.7755], ["O", 0.9491, 0.6995, 0.752], ["O", 0.1686, 0.7484, 0.5383], ["O", 0.4132, 0.309, 0.6534], ["O", 0.2723, 0.1784, 0.8734], ["O", 0.7493, 0.0554, 0.7013], ["O", 0.2689, 0.7059, 0.6862], ["O", 0.89, 0.8282, 0.6301], ["Ta", 0.2509, 0.1208, 0.9262], ["O", 0.7503, 0.6482, 0.6148], ["O", 0.1335, 0.668, 0.6233], ["O", 0.8604, 0.3789, 0.5164], ["O", 0.4256, 0.3339, 0.7319], ["Sc", 0.2063, 0.5711, 0.6644], ["O", 0.5487, 0.2048, 0.7725], ["O", 0.1247, 0.2126, 0.8191], ["Sc", 0.1784, 0.8489, 0.682], ["Ta", 0.4693, 0.9257, 0.6943], ["O", 0.5876, 0.1773, 0.9771], ["O", 0.3946, 0.0957, 0.8113], ["O", 0.0449, 0.7695, 0.6903], ["O", 0.486, 0.7987, 0.6623], ["O", 0.6837, 0.0605, 0.931], ["O", 0.7009, 0.4855, 0.8409], ["O", 0.7563, 0.8144, 0.783], ["O", 0.5519, 0.6519, 0.5946], ["O", 0.9401, 0.6103, 0.6603], ["O", 0.3633, 0.3032, 0.808], ["O", 0.7949, 0.9076, 0.5487], ["O", 0.8836, 0.5205, 0.7828], ["O", 0.2173, 0.9972, 0.5765], ["O", 0.3949, 0.8371, 0.5105], ["Sc", 0.1064, 0.6235, 0.563], ["Sc", 0.1899, 0.8531, 0.5836], ["Sc", 0.7798, 0.9248, 0.6654], ["O", 0.0924, 0.7988, 0.8842], ["O", 0.4961, 0.9757, 0.948], ["Sc", 0.7551, 0.7077, 0.9514], ["Sc", 0.6255, 0.7225, 0.6399], ["O", 0.7525, 0.46, 0.5824], ["O", 0.3864, 0.525, 0.8193], ["O", 0.704, 0.6341, 0.7636], ["O", 0.5175, 0.6647, 0.8499], ["Sc", 0.3664, 0.5414, 0.5865], ["O", 0.0517, 0.1135, 0.6268], ["Sc", 0.9707, 0.2108, 0.8056], ["O", 0.4691, 0.7672, 0.9413], ["O", 0.2883, 0.0081, 0.9624], ["O", 0.9091, 0.7495, 0.9441], ["Sc", 0.1953, 0.9074, 0.8813]]}, "structure_after_r2scan": {"lattice_angstrom": [[13.113, 0.0, 0.0], [0.0, 13.113, 0.0], [0.0, 0.0, 33.431]], "sites_fractional": [["In", 0.8678, 0.0601, 0.5479], ["In", 0.241, 0.2291, 0.4795], ["In", 0.9579, 0.4622, 0.49], ["In", 0.252, 0.7789, 0.4833], ["In", 0.4918, 0.9582, 0.5039], ["In", 0.7635, 0.2568, 0.4812], ["In", 0.5043, 0.5098, 0.4858], ["In", 0.7098, 0.7172, 0.4817], ["Sb", 0.115, 0.3716, 0.4399], ["Sb", 0.3746, 0.0915, 0.4444], ["Sb", 0.1028, 0.8964, 0.4462], ["Sb", 0.3599, 0.6219, 0.4414], ["Sb", 0.6177, 0.3715, 0.4394], ["Sb", 0.885, 0.108, 0.4467], ["Sb", 0.6157, 0.8752, 0.4407], ["Sb", 0.871, 0.6166, 0.4409], ["In", 0.9933, 0.2396, 0.3929], ["In", 0.2384, 0.9865, 0.392], ["In", 0.0071, 0.7549, 0.3946], ["In", 0.2427, 0.4944, 0.3912], ["In", 0.4868, 0.2356, 0.3946], ["In", 0.7524, 0.0014, 0.394], ["In", 0.4932, 0.7447, 0.3926], ["In", 0.7461, 0.4956, 0.3909], ["Sb", 0.125, 0.125, 0.3432], ["Sb", 0.375, 0.375, 0.3432], ["Sb", 0.125, 0.625, 0.3432], ["Sb", 0.375, 0.875, 0.3432], ["Sb", 0.625, 0.125, 0.3432], ["Sb", 0.875, 0.375, 0.3432], ["Sb", 0.625, 0.625, 0.3432], ["Sb", 0.875, 0.875, 0.3432], ["In", 0.0, 0.0, 0.2942], ["In", 0.25, 0.25, 0.2942], ["In", 0.0, 0.5, 0.2942], ["In", 0.25, 0.75, 0.2942], ["In", 0.5, 0.0, 0.2942], ["In", 0.75, 0.25, 0.2942], ["In", 0.5, 0.5, 0.2942], ["In", 0.75, 0.75, 0.2942], ["Sb", 0.125, 0.375, 0.2451], ["Sb", 0.375, 0.125, 0.2451], ["Sb", 0.125, 0.875, 0.2451], ["Sb", 0.375, 0.625, 0.2451], ["Sb", 0.625, 0.375, 0.2451], ["Sb", 0.875, 0.125, 0.2451], ["Sb", 0.625, 0.875, 0.2451], ["Sb", 0.875, 0.625, 0.2451], ["In", 0.0, 0.25, 0.1961], ["In", 0.25, 0.0, 0.1961], ["In", 0.0, 0.75, 0.1961], ["In", 0.25, 0.5, 0.1961], ["In", 0.5, 0.25, 0.1961], ["In", 0.75, 0.0, 0.1961], ["In", 0.5, 0.75, 0.1961], ["In", 0.75, 0.5, 0.1961], ["Sb", 0.125, 0.125, 0.1471], ["Sb", 0.375, 0.375, 0.1471], ["Sb", 0.125, 0.625, 0.1471], ["Sb", 0.375, 0.875, 0.1471], ["Sb", 0.625, 0.125, 0.1471], ["Sb", 0.875, 0.375, 0.1471], ["Sb", 0.625, 0.625, 0.1471], ["Sb", 0.875, 0.875, 0.1471], ["In", 0.9889, 0.008, 0.095], ["In", 0.2461, 0.2565, 0.1014], ["In", 0.0008, 0.4992, 0.0989], ["In", 0.2496, 0.7495, 0.0974], ["In", 0.5065, 0.9972, 0.0985], ["In", 0.7513, 0.255, 0.094], ["In", 0.4997, 0.4993, 0.0967], ["In", 0.7453, 0.7608, 0.0965], ["Sb", 0.1393, 0.3879, 0.0502], ["Sb", 0.3764, 0.1341, 0.0564], ["Sb", 0.1078, 0.8662, 0.0486], ["Sb", 0.379, 0.6307, 0.0472], ["Sb", 0.6169, 0.3742, 0.0442], ["Sb", 0.8906, 0.1484, 0.0362], ["Sb", 0.635, 0.8981, 0.0427], ["Sb", 0.876, 0.6284, 0.0527], ["In", 0.057, 0.2645, 0.9902], ["In", 0.2724, 0.9759, 0.0209], ["In", 0.0022, 0.7301, 0.996], ["In", 0.2183, 0.547, 0.9998], ["In", 0.4631, 0.2584, 0.9979], ["In", 0.7157, 0.0705, 0.9932], ["In", 0.5239, 0.7443, 0.0019], ["In", 0.7368, 0.5212, 0.0036], ["O", 0.3121, 0.3808, 0.889], ["O", 0.6302, 0.089, 0.618], ["O", 0.2559, 0.4467, 0.7667], ["O", 0.4199, 0.5441, 0.7279], ["O", 0.9249, 0.3496, 0.8192], ["Sc", 0.9957, 0.9786, 0.6215], ["O", 0.2049, 0.9645, 0.8221], ["O", 0.4949, 0.5106, 0.9032], ["O", 0.1544, 0.034, 0.9045], ["O", 0.9475, 0.9588, 0.6818], ["Sc", 0.121, 0.6892, 0.7511], ["O", 0.7454, 0.3438, 0.7506], ["O", 0.388, 0.8526, 0.8141], ["Sc", 0.6358, 0.0834, 0.7361], ["Sc", 0.6771, 0.5884, 0.5673], ["Sc", 0.625, 0.1829, 0.5662], ["Sc", 0.7031, 0.9393, 0.8925], ["O", 0.3215, 0.3686, 0.5881], ["Sc", 0.0023, 0.4973, 0.8355], ["Sc", 0.9432, 0.839, 0.7225], ["O", 0.3718, 0.8595, 0.9995], ["O", 0.1384, 0.3375, 0.6131], ["Sc", 0.2255, 0.5541, 0.8153], ["Sc", 0.1902, 0.6727, 0.9069], ["O", 0.66, 0.6599, 0.9914], ["Ta", 0.6784, 0.7694, 0.7395], ["Ta", 0.2738, 0.281, 0.6384], ["O", 0.2825, 0.5625, 0.9412], ["Ta", 0.5381, 0.1015, 0.9295], ["Sc", 0.4306, 0.4407, 0.6788], ["Sc", 0.9704, 0.7329, 0.8855], ["O", 0.1055, 0.8471, 0.6196], ["Sc", 0.4999, 0.1629, 0.6501], ["O", 0.2229, 0.5201, 0.5511], ["O", 0.5386, 0.1049, 0.8726], ["O", 0.2626, 0.8068, 0.9253], ["Sc", 0.8445, 0.668, 0.7912], ["O", 0.0185, 0.3884, 0.7247], ["Sc", 0.2339, 0.3163, 0.8438], ["O", 0.2754, 0.0494, 0.7522], ["O", 0.9676, 0.6927, 0.5782], ["O", 0.162, 0.8386, 0.7424], ["O", 0.451, 0.0032, 0.6461], ["O", 0.6997, 0.8556, 0.6218], ["Ta", 0.4433, 0.319, 0.5537], ["O", 0.6061, 0.9028, 0.7197], ["Sc", 0.9808, 0.512, 0.936], ["Sc", 0.8791, 0.3221, 0.7176], ["O", 0.9454, 0.2299, 0.5778], ["O", 0.0118, 0.0103, 0.5607], ["O", 0.8406, 0.0399, 0.6183], ["O", 0.3709, 0.2902, 0.5091], ["Sc", 0.1312, 0.1112, 0.5689], ["Sc", 0.8372, 0.5161, 0.6367], ["O", 0.8445, 0.4644, 0.6924], ["O", 0.0704, 0.0976, 0.7279], ["O", 0.2492, 0.2328, 0.7443], ["Sc", 0.4018, 0.1718, 0.7515], ["Sc", 0.3854, 0.6971, 0.7308], ["Sc", 0.3006, 0.0265, 0.6277], ["Ta", 0.3782, 0.46, 0.9251], ["O", 0.4051, 0.3881, 0.9718], ["Ta", 0.4, 0.4245, 0.774], ["O", 0.2876, 0.6843, 0.775], ["Sc", 0.4819, 0.735, 0.5445], ["O", 0.1793, 0.2028, 0.9562], ["O", 0.3677, 0.558, 0.6394], ["Sc", 0.5803, 0.7447, 0.8932], ["O", 0.2596, 0.415, 0.6769], ["O", 0.8922, 0.0908, 0.8263], ["O", 0.5531, 0.8605, 0.5541], ["O", 0.8932, 0.2132, 0.6743], ["Sc", 0.9186, 0.0856, 0.7174], ["O", 0.0547, 0.6056, 0.8924], ["Sc", 0.5046, 0.2197, 0.83], ["O", 0.8261, 0.548, 0.9504], ["O", 0.4863, 0.0602, 0.7189], ["O", 0.6945, 0.6499, 0.903], ["Sc", 0.3963, 0.6989, 0.8248], ["O", 0.0915, 0.6089, 0.801], ["O", 0.5891, 0.0563, 0.5361], ["O", 0.9147, 0.388, 0.6179], ["Sc", 0.171, 0.3649, 0.7243], ["O", 0.5818, 0.635, 0.5123], ["Ta", 0.3786, 0.8796, 0.9434], ["O", 0.6524, 0.6721, 0.6946], ["O", 0.6944, 0.8323, 0.9307], ["Sc", 0.0118, 0.2551, 0.633], ["O", 0.3684, 0.8673, 0.7218], ["Sc", 0.9605, 0.5377, 0.7202], ["O", 0.7932, 0.8153, 0.7044], ["Sc", 0.752, 0.1537, 0.6489], ["O", 0.4758, 0.2059, 0.5886], ["O", 0.12, 0.567, 0.7129], ["Sc", 0.3861, 0.7193, 0.6335], ["Sc", 0.5871, 0.5645, 0.7346], ["O", 0.1448, 0.4386, 0.8403], ["Sc", 0.6021, 0.326, 0.7308], ["O", 0.7641, 0.6892, 0.5379], ["O", 0.41, 0.1704, 0.9397], ["O", 0.7693, 0.1864, 0.5386], ["O", 0.9161, 0.9571, 0.7613], ["O", 0.3522, 0.6958, 0.5759], ["O", 0.7041, 0.0321, 0.7871], ["O", 0.6209, 0.2051, 0.6886], ["Sc", 0.6509, 0.957, 0.5783], ["O", 0.9065, 0.2025, 0.7551], ["O", 0.5761, 0.8876, 0.8659], ["O", 0.3059, 0.854, 0.6303], ["O", 0.53, 0.7179, 0.7521], ["O", 0.2593, 0.1699, 0.6029], ["Sc", 0.5516, 0.4924, 0.845], ["O", 0.8181, 0.9063, 0.8545], ["O", 0.8767, 0.6502, 0.8493], ["O", 0.5535, 0.4497, 0.7767], ["Sc", 0.4556, 0.9684, 0.8443], ["O", 0.4617, 0.4716, 0.5462], ["O", 0.1552, 0.2351, 0.5319], ["Sc", 0.7961, 0.4116, 0.7998], ["Ta", 0.1974, 0.12, 0.7091], ["O", 0.5798, 0.309, 0.5363], ["Ta", 0.8263, 0.9784, 0.8056], ["Ta", 0.8351, 0.329, 0.5749], ["Sc", 0.2399, 0.1071, 0.8135], ["Sc", 0.1566, 0.3797, 0.5573], ["O", 0.7326, 0.2661, 0.6065], ["O", 0.58, 0.4504, 0.6934], ["O", 0.2076, 0.997, 0.6748], ["Sc", 0.7898, 0.5444, 0.8838], ["O", 0.0242, 0.3882, 0.9583], ["O", 0.1544, 0.2456, 0.6777], ["O", 0.0355, 0.4774, 0.5429], ["O", 0.33, 0.1567, 0.6724], ["Sc", 0.8228, 0.7801, 0.5793], ["O", 0.5458, 0.3438, 0.8524], ["O", 0.3569, 0.9588, 0.8903], ["O", 0.0968, 0.6201, 0.9711], ["Ta", 0.0112, 0.723, 0.6325], ["O", 0.2764, 0.6542, 0.859], ["O", 0.9179, 0.4655, 0.8845], ["Sc", 0.2744, 0.8991, 0.7739], ["O", 0.9576, 0.7002, 0.7501], ["O", 0.1662, 0.7419, 0.5352], ["O", 0.4215, 0.3092, 0.6489], ["O", 0.2771, 0.1768, 0.8706], ["O", 0.7609, 0.0528, 0.6981], ["O", 0.2821, 0.7017, 0.6832], ["O", 0.9051, 0.8287, 0.6284], ["Ta", 0.2559, 0.1206, 0.9237], ["O", 0.755, 0.6502, 0.6144], ["O", 0.1356, 0.6346, 0.6192], ["O", 0.8496, 0.3641, 0.5163], ["O", 0.4352, 0.3314, 0.7293], ["Sc", 0.2135, 0.5669, 0.6663], ["O", 0.558, 0.2026, 0.7702], ["O", 0.1302, 0.215, 0.8169], ["Sc", 0.1948, 0.8421, 0.6788], ["Ta", 0.477, 0.922, 0.693], ["O", 0.5919, 0.1749, 0.9768], ["O", 0.4031, 0.095, 0.8085], ["O", 0.0577, 0.7676, 0.6866], ["O", 0.4969, 0.7929, 0.6641], ["O", 0.69, 0.0598, 0.9306], ["O", 0.7094, 0.4841, 0.8404], ["O", 0.7669, 0.8144, 0.7818], ["O", 0.5505, 0.6628, 0.5958], ["O", 0.946, 0.6124, 0.6596], ["O", 0.3723, 0.3021, 0.8057], ["O", 0.7867, 0.9192, 0.5514], ["O", 0.8927, 0.5209, 0.7801], ["O", 0.2299, 0.9883, 0.5744], ["O", 0.3812, 0.8373, 0.5131], ["Sc", 0.1017, 0.6157, 0.5581], ["Sc", 0.2236, 0.8378, 0.5784], ["Sc", 0.7978, 0.9272, 0.661], ["O", 0.1006, 0.798, 0.8803], ["O", 0.5022, 0.975, 0.9466], ["Sc", 0.763, 0.7083, 0.9501], ["Sc", 0.6354, 0.7255, 0.64], ["O", 0.7608, 0.4645, 0.5816], ["O", 0.3963, 0.5241, 0.8165], ["O", 0.712, 0.6345, 0.7634], ["O", 0.5269, 0.6639, 0.8481], ["Sc", 0.3498, 0.5335, 0.5795], ["O", 0.0676, 0.1115, 0.6247], ["Sc", 0.9753, 0.2129, 0.8075], ["O", 0.4761, 0.7678, 0.9396], ["O", 0.2948, 0.0087, 0.9606], ["O", 0.9178, 0.747, 0.9425], ["Sc", 0.2015, 0.9088, 0.8785]]}, "definitions": "The barrier for holes is the channel's valence edge less the insulator's, and that for electrons is the insulator's conduction edge less the channel's. By our own rule, the glass's valence edge passes over one filled level for every 20 anions, which in oxides usually puts it 0.2 to 0.7 eV under the highest, and with nitrogen can put it further. Its conduction edge passes over up to as many empty levels that are spread over fewer than ten atoms.", "notes_on_the_results": {"caveats": ["The channel has next to no gap in this calculation, and any that the real one has would lower the barrier for electrons."]}, "run_times": ["r²SCAN and HSE06 on the channel's crystal in our DFT code (8 atoms): 59 s on 16 vCPUs (AMD EPYC).", "melt, quench and vibrations of the glass with PET-MAD, 6 runs (108 atoms): 968 to 3,310 s each on 4 vCPUs (AMD EPYC, Intel Xeon).", "r²SCAN relaxation of the glass in our DFT code, 6 runs (108 atoms): 245 to 1,300 s each on 16 vCPUs (AMD EPYC, Intel Xeon).", "levels of the glass in our DFT code, once with HSE06 and twice with dielectric-dependent PBE0, 6 runs (108 atoms): 256 to 630 s each on 16 vCPUs (AMD EPYC, Intel Xeon).", "melt and quench of the insulator on the channel with PET-MAD, 10 runs (278 atoms): 1,258 to 1,585 s each on 16 vCPUs (AMD EPYC).", "r²SCAN relaxation of the stack in our DFT code, 10 runs (278 atoms): 503 to 849 s each on 16 vCPUs (AMD EPYC, Intel Xeon)."]}